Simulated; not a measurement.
{"formula": "HfPtSi", "space_group": "Pnma", "property": "Seebeck coefficient against doping and temperature", "of": {"carriers": "electrons"}, "method": {"name": "Boltzmann equation at a constant relaxation time, on r²SCAN's bands with spin–orbit coupling", "program": "The DFT code and BoltzTraP2 26.3.1", "known_error": "In our tests on six undoped semimetals at 300 K, it had the wrong sign in four, and missed the measured coefficients by 9 to 177 μV/K. In later tests with the DFT code on ScAs and WSi₂, whose bands overlap by over 1 eV, it had the right signs, and missed their small coefficients by up to 7 μV/K. Our only test on a doped crystal whose bands overlap by over 0.1 eV in r²SCAN was Cu₃SbSe₄, which is really a semiconductor, and there it missed measured coefficients by up to 340 μV/K."}, "notes": ["BoltzTraP2 interpolated the bands from 702 k-points that symmetry leaves distinct, and misses further points near the edges by about 2 meV.", "Each mass is that of one parabolic band with as many electrons and the same conductivity or Seebeck coefficient. Those are of the electrons alone, and count the undoped crystal's own among them.", "The values without an axis are for grains of all orientations side by side.", "While one sign of carrier conducts, the coefficient depends on how the relaxation time changes with energy, and not on its length. The second set of values has scattering in proportion to the density of states, which in doped crystals missed measurements by more, nearly always falling short, and sometimes had the wrong sign. Among undoped semimetals it had the measured sign in CoSi, NbP, NbAs, TaAs and ScAs, but on r²SCAN's bands not in Fe₂VAl.", "Doping only moves the Fermi level in the static crystal's bands, which is crude at 10²¹ per cm³. Phonon drag and polarons are left out, and whether the crystal can be so doped or so heated isn't calculated."], "caution": "Some of these results are doubtful; see the notes after them.", "structure": {"cell": {"a": 6.565, "b": 3.887, "c": 7.524}, "sites": [["Hf", "4c", 0.0251, 0.25, 0.177], ["Pt", "4c", 0.145, 0.25, 0.5656], ["Si", "4c", 0.2611, 0.25, 0.8776]], "relaxed_in": "r²SCAN", "starting_structure": "a measured one from the Crystallography Open Database"}, "values": {"net_doping_per_cm3": [1e+18, 1e+19, 1e+20, 1e+21], "seebeck_coefficient_microvolt_per_K": {"300 K": [-6, -8, -25, -25], "600 K": [-8, -10, -26, -55], "900 K": [-19, -20, -30, -73]}, "seebeck_coefficient_with_scattering_by_density_of_states_microvolt_per_K": {"300 K": [-34, -33, -26, 3], "600 K": [-46, -46, -41, 5], "900 K": [-45, -44, -41, -2]}, "seebeck_coefficient_by_axis_microvolt_per_K": {"a": {"300 K": [34, 32, 17, -41], "600 K": [55, 54, 36, -76], "900 K": [38, 37, 24, -82]}, "b": {"300 K": [-23, -24, -31, -21], "600 K": [-32, -33, -42, -46], "900 K": [-33, -34, -41, -61]}, "c": {"300 K": [-13, -18, -54, -22], "600 K": [-25, -27, -48, -57], "900 K": [-43, -44, -55, -86]}}, "conductivity_over_relaxation_time_1e18_per_ohm_m_s": {"300 K": [17, 17, 18, 51], "600 K": [23, 23, 24, 48], "900 K": [30, 30, 30, 46]}, "conductivity_over_relaxation_time_by_axis_1e18_per_ohm_m_s": {"a": {"300 K": [14, 14, 13, 26], "600 K": [17, 17, 16, 26], "900 K": [21, 21, 21, 27]}, "b": {"300 K": [26, 27, 30, 75], "600 K": [33, 33, 35, 70], "900 K": [42, 42, 43, 66]}, "c": {"300 K": [11, 11, 13, 52], "600 K": [19, 19, 20, 49], "900 K": [26, 26, 27, 47]}}, "undoped_seebeck_coefficient_microvolt_per_K": {"300 K": -5, "600 K": -8, "900 K": -19}, "undoped_seebeck_coefficient_with_scattering_by_density_of_states_microvolt_per_K": {"300 K": -34, "600 K": -46, "900 K": -45}, "undoped_seebeck_coefficient_by_axis_microvolt_per_K": {"a": {"300 K": 34, "600 K": 55, "900 K": 38}, "b": {"300 K": -23, "600 K": -32, "900 K": -33}, "c": {"300 K": -12, "600 K": -25, "900 K": -43}}, "undoped_conductivity_over_relaxation_time_1e18_per_ohm_m_s": {"300 K": 17, "600 K": 23, "900 K": 30}, "undoped_conductivity_over_relaxation_time_by_axis_1e18_per_ohm_m_s": {"a": {"300 K": 14, "600 K": 17, "900 K": 21}, "b": {"300 K": 26, "600 K": 33, "900 K": 42}, "c": {"300 K": 11, "600 K": 19, "900 K": 26}}, "undoped_carriers_of_each_sign_per_cm3": {"300 K": 1.1e+20, "600 K": 1.9e+20, "900 K": 3.2e+20}, "fermi_level_above_the_conduction_band_bottom_eV": {"300 K": [0.13, 0.13, 0.16, 0.37], "600 K": [0.15, 0.15, 0.17, 0.35], "900 K": [0.16, 0.17, 0.18, 0.32]}, "conductivity_mass_in_electron_masses": {"300 K": [0.3, 0.31, 0.33, 0.55], "600 K": [0.37, 0.37, 0.39, 0.59], "900 K": [0.48, 0.48, 0.49, 0.67]}, "seebeck_mass_in_electron_masses": {"300 K": [0.63, 0.63, 0.71, 0.84], "600 K": [0.76, 0.76, 0.79, 1.0], "900 K": [0.9, 0.9, 0.91, 1.1]}, "highest_power_factor_over_relaxation_time_1e10_W_per_m_K2_s": {"300 K": 4.3, "600 K": 15, "900 K": 25}, "doping_at_that_power_factor_per_cm3": {"300 K": 4e+20, "600 K": 1e+21, "900 K": 1e+21}, "seebeck_coefficient_at_that_power_factor_microvolt_per_K": {"300 K": -37, "600 K": -55, "900 K": -73}, "overlap_of_these_bands_eV": 0.27}, "ground_state": {"method": "r²SCAN", "program": "dft", "energy_above_hull_meV_per_atom": 0, "magnetic_order": "none"}, "notes_on_the_results": {"notes": ["The undoped crystal's own electrons and holes change the coefficient by 10 μV/K or more up to 10²⁰ per cm³ at 300 K, up to 10²⁰ at 600 K and up to 10²¹ at 900 K, and the second set's often at heavier doping and lower temperature too. Those values hang on the overlap, and on giving electrons and holes the same relaxation time. HSE06 gives these bands no gap.", "The bands have an overlap of 0.27 eV, against an overlap of 0.33 eV without spin–orbit coupling. A narrow gap or an overlap can change much with the method, and these results with it.", "Within 0.3 eV of their bottom, the conduction bands have minima at the zone-boundary point k = (0.5, 0, 0.5) (one valley, shared by 2 bands) and at a point near k = (0, 0, 0.33) (2 valleys, 0.16 eV higher). Here k is in the reciprocal axes of the conventional cell. Valleys with a barrier of under 15 meV between them count as one.", "If the real crystal has a gap, even HSE06 may leave it too narrow or closed, since the structure was relaxed without one, which can move the bonds that set it.", "The undoped values hang on the overlap, and the coefficient above all on the assumption that electrons and holes have the same relaxation time.", "The highest power factor is sought among the dopings of 10¹⁷ to 10²¹ per cm³ that give the coefficient the carriers' own sign, and leave the Fermi level within 0.5 eV of the overlap. At 600 and 900 K it is still rising at one of those limits. At 300, 600 and 900 K its coefficient is under 100 μV/K in size, so the carriers' own conduction of heat would leave a poor thermoelectric."]}, "run_times": {"this_property": ["r²SCAN+SOC single point with band energies, 6 runs (12 atoms, 280 k-points): from 47 s (bands at 52 k-points) to 97 s (bands at 129 k-points) on 16 vCPUs (AMD EPYC), summing to 6.8 min.", "BoltzTraP2, band interpolation and Boltzmann transport (12 atoms, 10 bands, 702 irreducible k-points): 26 s on 4 vCPUs (AMD EPYC).", "BoltzTraP2, band interpolation and search for valleys (12 atoms, 10 bands, 702 irreducible k-points): 21 s on 4 vCPUs (AMD EPYC).", "Together these used 1.9 vCPU-hours."]}}